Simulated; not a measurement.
{"material": "amorphous Zr₅₂Hf₂₅La₂₃ oxide", "nominal_atomic_percent": {"Hf": 8.67, "La": 7.97, "O": 65.34, "Zr": 18.02}, "how_its_cells_were_made": "The learned potential PET-MAD-S 1.6 cooled 6 melts of about 100 atoms (starting temperature 4400 to 4500 K) at 96 to 290 K/ps, with its pressure corrected to DFT's, to 45% of their starting temperature, and then to 300 K in a few ps. VASP, in r²SCAN+rVV10 without spin, then relaxed each glass's atoms and volume at 0 K. Springs kept the hot anions from pairing. So fast a quench leaves more disorder than a real glass has, and the composition may really crystallise or unmix.", "cell": "Number 2 of 6. One cell's values scatter about the glass's.", "atoms_in_the_cell": {"Hf": 8, "La": 8, "O": 64, "Zr": 18}, "structure": {"method": "A learned potential's quench, last relaxed in r²SCAN+rVV10 by our DFT code.", "cubic_cell_side_angstrom": 10.859, "positions_angstrom": {"Hf": [[4.96, 8.66, 8.3], [10.1, 5.14, 8.53], [1.72, 2.2, 9.96], [6.6, 3.29, 0.68], [2.09, 4.38, 4.21], [9.95, 1.93, 8.53], [5.47, 0.54, 3.27], [1.47, 7.2, 6.51]], "La": [[7.5, 0.03, 6.7], [1.7, 0.98, 3.13], [3.56, 8.81, 3.86], [8.8, 0.86, 1.14], [7.02, 3.64, 7.27], [8.79, 6.42, 0.62], [1.82, 6.64, 10.57], [3.85, 1.65, 6.23]], "O": [[5.56, 7.33, 3.98], [3.28, 7.73, 5.89], [1.21, 9.34, 3.79], [9.28, 8.87, 6.99], [1.72, 2.46, 1.13], [3.13, 8.6, 9.46], [10.42, 2.35, 2.95], [3.73, 6.03, 8.59], [0.92, 0.96, 8.35], [8.56, 3.37, 1.08], [10.82, 0.49, 4.95], [5.65, 4.3, 2.4], [1.13, 9.2, 6.74], [8.48, 9.15, 0.03], [9.08, 1.97, 6.65], [1.48, 4.76, 2.26], [5.89, 1.49, 7.76], [10.54, 2.16, 10.52], [9.09, 7.0, 8.99], [8.82, 3.6, 8.82], [6.26, 4.91, 5.19], [9.62, 5.35, 2.59], [4.77, 8.35, 1.47], [0.51, 9.16, 9.47], [5.95, 1.88, 4.93], [1.05, 6.19, 8.21], [6.88, 10.22, 2.14], [7.13, 7.52, 1.93], [0.08, 7.17, 5.14], [5.25, 10.18, 10.14], [3.31, 3.01, 3.29], [10.78, 7.46, 0.69], [8.43, 10.13, 4.77], [8.57, 3.69, 4.62], [5.87, 9.89, 4.51], [3.97, 5.73, 0.72], [1.65, 2.54, 5.19], [5.64, 7.43, 6.8], [3.97, 0.03, 1.98], [6.98, 9.07, 8.13], [8.97, 0.23, 8.83], [4.53, 2.51, 0.52], [0.62, 3.54, 8.17], [6.88, 1.45, 10.6], [10.56, 5.02, 10.57], [9.08, 5.51, 6.76], [5.8, 7.62, 9.94], [6.61, 5.39, 0.46], [2.39, 4.17, 10.16], [9.49, 8.5, 3.23], [6.81, 5.7, 8.23], [4.36, 4.09, 6.71], [5.83, 3.59, 9.53], [3.65, 5.75, 3.73], [0.04, 10.73, 1.51], [3.63, 0.3, 4.42], [8.04, 7.24, 5.1], [3.3, 2.44, 8.52], [2.39, 5.36, 6.04], [2.8, 0.44, 10.16], [0.15, 4.48, 4.87], [2.21, 8.51, 1.44], [6.74, 1.96, 2.42], [3.92, 10.28, 7.58]], "Zr": [[5.07, 1.45, 9.61], [7.75, 7.21, 7.16], [6.52, 9.05, 0.47], [6.73, 3.43, 3.92], [10.34, 2.48, 5.02], [5.36, 6.37, 2.16], [5.42, 5.62, 9.67], [3.31, 3.83, 1.42], [9.47, 5.74, 4.56], [0.23, 8.87, 2.02], [9.47, 9.11, 9.07], [1.95, 10.09, 8.38], [10.65, 3.73, 1.4], [4.57, 6.0, 5.64], [3.45, 9.69, 0.44], [7.33, 8.65, 3.74], [10.34, 9.4, 5.11], [2.68, 4.41, 7.98]]}}, "density": {"method": "The volume that VASP's r²SCAN+rVV10 gave after the learned potential's quench.", "known_error": "It was 4% from the measured density (root mean square) in 45 oxide glasses and dense films.", "g_per_cm3": 6.75}, "thermal_conductivity": {"method": "Calculated by the harmonic theory of Allen and Feldman, in r²SCAN+rVV10 without spin, by our plane-wave PAW DFT code. That relaxed the cell's atoms again at its volume, to 0.003 eV/Å, and found its force constants by perturbation theory, at 500 eV and Γ. They were interpolated to 4×4×4 wavevectors, with the long-ranged forces of the Born charges. A mode's diffusivity sums its couplings to the others by the heat flux, and we gave that sum's delta function a Gaussian's standard deviation of 1.1 meV, which is four spacings of the lower half of the modes. The modes have Bose–Einstein statistics, and the structure is frozen at every temperature. Anharmonicity, the long free paths of sound waves, any electrons' heat and a film's interfaces are left out.", "known_error": "It usually reads low, and it failed its check on films. For about 55 bulk oxide glasses at room temperature, it gave a median 0.8 of the measured value, and 0.65 to 1.1 for eight in ten. About a quarter of those were measured as diffusivities, which we multiplied by our own heat capacities. For 19 oxide and nitride films the median was 0.8 too, but that range was 0.5 to 1.6, and it predicted the changes between one laboratory's films no better than assuming none. In–Zn and In–Ga–Zn oxides read 0.45 to 0.75, and no oxide of Hf or Zr could be checked. Other temperatures are nearly unchecked, and the cold values can be much lower still, as Si₃N₄'s was at 100 K.", "at_300_k_w_per_m_k": 0.879, "along_x_y_and_z_at_300_k_w_per_m_k": [0.89, 0.915, 0.832], "by_temperature_w_per_m_k": {"100 K": 0.434, "150 K": 0.609, "200 K": 0.734, "250 K": 0.82, "300 K": 0.879, "400 K": 0.951, "500 K": 0.99, "600 K": 1.01}}, "dielectric_response": {"method": "Perturbation theory in r²SCAN+rVV10 by our DFT code, on a shifted 2×2×2 mesh, with the ions' part from the harmonic modes at Γ. One soft mode can dominate that part in a cell.", "known_error": "These weren't themselves checked against measurements. In 356 oxide cells both constants were a median 2% above those of a method in VASP, whose static constant erred by about 25% against measured oxides. That one was 1.6 to 1.8 times too high for five of nine films with much La or Zr, and only 0.4 to 0.6 of the four highest measured constants, those of Nb₂O₅, SrTa₂O₆, LaLuO₃ and a bismuth borate.", "electronic_dielectric_constant": 4.62, "static_dielectric_constant": 24.1, "mean_born_charges_e": {"Hf": 4.9, "La": 4.3, "O": -2.6, "Zr": 5.17}}, "notes_on_the_results": {"remarks": ["1 of the 6 melts showed Bragg peaks at first, and ended amorphous only when cooled again, faster."]}, "run_times": ["r²SCAN+rVV10 relaxation, perturbation theory with a field and Allen–Feldman sums in our DFT code (98 atoms): 721 s on 16 vCPUs (AMD EPYC)."]}